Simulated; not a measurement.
{"what": "The passage of one Re atom through monolayer GaS with one S vacancy in the upper face.", "series": ["Metals through monolayer GaS with one S vacancy in the upper face (the metal changes)", "Re through openings in monolayer GaS (the opening changes)", "Re through sheets with one chalcogen vacancy in the upper face (the sheet changes)"], "method": "Plane-wave PAW DFT in our DFT code, with a smooth cutoff about 420 eV, Gaussian smearing of 0.01 eV, a dipole correction and a search for lower electronic states at each minimum and top. Structures, and every value that names no other method, are from r²SCAN+rVV10 on Γ alone, at its own lattice constant. The values of HSE06+rVV10, rev-vdW-DF2, RPBE are single points at those structures, and not their own minima or saddles. HSE06's rVV10 has our DFT code's own fitted damping. RPBE has no dispersion. Each value under energies includes the change that r²SCAN+rVV10 gave on a Γ-centred 3×3 k-mesh. The periodic cell is neutral, with one guest, and the sheet free-standing, with no substrate, metal film or field. Energies are static, with no zero-point or thermal terms, and with collinear spin and no spin–orbit coupling.", "search": "The learned potential PET-MAD-S 1.6 proposed the structures: it dropped the atom on up to ten spots of each face (or of one, where they're alike) and put it at 16 random places in the sheet, all within 2.7 Å of the defect's middle, and relaxed 11 ways through, of which 1 had its minima relaxed in DFT. The minima and tops given here were then relaxed in r²SCAN+rVV10, with every atom free and the cell fixed, the tops by a climbing elastic band. The atom was also dropped into the widest channel in r²SCAN+rVV10 itself. The path is the lowest over all those hops, which may be joined through copies by symmetry. Hops that looked far lower than the highest weren't climbed. No path was tried on which the atom stays behind in place of one of the sheet's, so a lower route may exist.", "lab_check": "The barriers are unchecked, as we found no measured one for a metal's passage through a known opening. Against related measurements, mostly on supported sheets or bulk crystals, r²SCAN+rVV10 missed two of our marks. Taking a top under the free atom's energy plus 0.3 eV as passable, it gave 4 of 5 reported outcomes (3 of them inferred with DFT's help), but not the only one that was blocked, Au at bilayer silica. For K on graphene it gave a binding 46% (0.46 eV) stronger, and a height just over 7% lower, than those on graphite, against marks of 25% and 7%. It met our marks on 6 bond lengths in graphene's holes (1.2% off on average; 4 are EXAFS fits of N-doped carbon powders) and on adatoms' sites and magnetism (5 of 6 right, but not Co's site).", "known_errors": "The search can miss a lower path or minimum. A second one, with other random starts and twice the effort, moved 5 of 58 random cases' barriers by over 0.1 eV: one down by 0.4 eV (53%), and four up by 8 to 14%. Another learned potential led DFT to a barrier over 0.1 eV lower in 2 of 27 (by 4 to 5%), and to such a deeper minimum in 1 of 28 (by 7% of its binding). Cells about twice as large moved 10 barriers by 0.05 eV on average (1.5% of their mean, but 45% of the smallest), and their binding energies by up to 7%, though the cases that depend most on the k-mesh weren't among them. In 4 cases VASP, on the same structures, differed by up to 0.02 eV in the barrier (at most 8%) and up to 0.13 eV in the binding energy (29% of that one).", "definitions": "A minimum counts if the guest has pulled none of the sheet's atoms from its place and lies within 3.5 Å of the defect's axis, or else only where no other was found. A landing is the lowest such one that an atom dropped from that side relaxed into, which can lie within the sheet, or at which the proposed paths stopped at over 2.8 Å from the middle on that side, if the way from there has the same top. A barrier is the path's top over that landing, so it leaves out the energy to get away again afterwards. The binding energy is the free atom's and the empty sheet's, less that of the deepest minimum that counts, which needn't lie on the path. A height is over the sheet's middle plane, as that lies about the atom. The solid metal is hcp Re. An atom is out of its place if it has lost over half of its bonds or, except at a landing, if the guest has taken its site. Such exchanges weren't searched for, and can lie much deeper.", "doubts": ["Some of these results are doubtful; see the notes after them."], "empty_sheet": {"cell": "Ga32S31", "unstrained_lattice_constant_A": 3.577, "faces_are_alike": false, "widest_straight_channel_radius_to_the_nuclei_A": 1.96, "cell_moment_muB": {"r²SCAN+rVV10": 0.0, "HSE06+rVV10": 0.0, "rev-vdW-DF2": 0.0, "RPBE": 0.0}, "highest_filled_and_lowest_empty_level_from_the_upper_vacuum_eV": {"r²SCAN+rVV10": [-6.12, -4.05], "HSE06+rVV10": [-6.36, -3.89]}, "about": "This is the lowest form that was found from starts near the plain cut. One whose atoms have hopped to other sites could be lower.", "largest_move_as_the_opening_relaxed_A": 0.27}, "free_atom_moment_muB": {"r²SCAN+rVV10": 5.0, "HSE06+rVV10": 5.0, "rev-vdW-DF2": 5.0, "RPBE": 5.0}, "outcome": "A trap lies on the path, out of which the atom has to climb about 6.1 eV in r²SCAN+rVV10, more than the barrier from above. On the way from below the atom meets a trap, out of which it has to climb about 2.5 eV in r²SCAN+rVV10, more than the barrier from that side. The highest hop stays outside the sheet, on one face, so the crossing itself is easier than the barrier. In r²SCAN+rVV10 the opening holds the atom 6.1 eV more tightly than the perfect sheet does, so getting away costs more than passing.", "energies": {"barrier_from_above_eV": {"r²SCAN+rVV10": 3.51, "HSE06+rVV10": 3.31, "rev-vdW-DF2": 3.08, "RPBE": 2.93}, "barrier_from_below_eV": {"r²SCAN+rVV10": 0.58, "HSE06+rVV10": 0.54, "rev-vdW-DF2": 0.23, "RPBE": 0.43}, "binding_energy_eV": {"r²SCAN+rVV10": 6.51, "HSE06+rVV10": 6.4, "rev-vdW-DF2": 6.33, "RPBE": 5.38}, "top_over_the_free_atom_eV": {"r²SCAN+rVV10": -0.46, "HSE06+rVV10": -0.28, "rev-vdW-DF2": -0.45, "RPBE": 0.23}, "top_over_the_deepest_minimum_eV": {"r²SCAN+rVV10": 6.05, "HSE06+rVV10": 6.12, "rev-vdW-DF2": 5.87, "RPBE": 5.61}, "deepest_minimum_over_the_solid_metal_eV": {"r²SCAN+rVV10": 1.45}, "top_over_the_solid_metal_eV": {"r²SCAN+rVV10": 7.5}, "deepest_minimum_over_an_adatom_on_the_perfect_sheet_eV": {"r²SCAN+rVV10": -6.14, "HSE06+rVV10": -6.32, "rev-vdW-DF2": -6.06, "RPBE": -5.63}, "top_over_an_adatom_on_the_perfect_sheet_eV": {"r²SCAN+rVV10": -0.08, "HSE06+rVV10": -0.2, "rev-vdW-DF2": -0.18, "RPBE": -0.02}}, "agreement": {"barrier_from_above": "The 4 functionals span 0.58 eV (17% of r²SCAN+rVV10's value), and agree on the sign.", "binding_energy": "The 4 functionals span 1.13 eV (17% of r²SCAN+rVV10's value), and agree on the sign.", "top_over_the_free_atom": "The 4 functionals span 0.69 eV (150% of r²SCAN+rVV10's value), and differ in sign."}, "landing_from_above": {"height_A": 2.68, "nearest_neighbours_A": {"Ga": [2.5, 2.5, 2.5]}, "guest_hirshfeld_moment_muB": 2.85, "guest_bader_charge_e": -0.04, "largest_move_of_a_sheet_atom_A": 0.23, "cell_moment_muB": {"r²SCAN+rVV10": 3.0, "HSE06+rVV10": 3.0, "rev-vdW-DF2": 3.0, "RPBE": 3.0}, "highest_filled_and_lowest_empty_level_from_the_upper_vacuum_eV": {"r²SCAN+rVV10": [-6.18, -4.24], "HSE06+rVV10": [-6.49, -3.91]}}, "landing_from_below": {"height_A": -4.08, "nearest_neighbours_A": {"S": [2.66, 2.69, 2.69]}, "guest_hirshfeld_moment_muB": 5.13, "guest_bader_charge_e": 0.6, "largest_move_of_a_sheet_atom_A": 0.42, "cell_moment_muB": {"r²SCAN+rVV10": 5.0, "HSE06+rVV10": 5.0, "rev-vdW-DF2": 5.0, "RPBE": 5.0}, "highest_filled_and_lowest_empty_level_from_the_upper_vacuum_eV": {"r²SCAN+rVV10": [-5.07, -4.45], "HSE06+rVV10": [-5.21, -4.33]}}, "deepest_minimum": {"height_A": 0.09, "nearest_neighbours_A": {"Ga": [2.41, 2.41, 2.41, 2.49, 2.5, 2.5], "S": [2.58]}, "guest_hirshfeld_moment_muB": 0.59, "guest_bader_charge_e": -0.47, "largest_move_of_a_sheet_atom_A": 0.29, "cell_moment_muB": {"r²SCAN+rVV10": 1.0, "HSE06+rVV10": 1.0, "rev-vdW-DF2": 1.0, "RPBE": 1.0}, "highest_filled_and_lowest_empty_level_from_the_upper_vacuum_eV": {"r²SCAN+rVV10": [-5.51, -4.57], "HSE06+rVV10": [-5.87, -4.36]}}, "top_of_the_path": {"height_A": -3.64, "nearest_neighbours_A": {"S": [2.4, 2.43], "Ga": [2.87]}, "guest_hirshfeld_moment_muB": 3.51, "guest_bader_charge_e": 0.57, "largest_move_of_a_sheet_atom_A": 0.44, "cell_moment_muB": {"r²SCAN+rVV10": 5.0, "HSE06+rVV10": 3.0, "rev-vdW-DF2": 3.0, "RPBE": 3.0}, "highest_filled_and_lowest_empty_level_from_the_upper_vacuum_eV": {"r²SCAN+rVV10": [-4.96, -4.51], "HSE06+rVV10": [-5.25, -4.38]}, "energy_of_bending_the_sheet_alone_eV": 0.94}, "path": {"about": "From above to below, in r²SCAN+rVV10, without the finer mesh. Energies count from the landing from above, and the images' include the smearing's entropy.", "steps": [{"minimum_eV": 0.0, "height_A": 2.68, "nearest_neighbours_A": {"Ga": [2.5, 2.5, 2.5]}}, {"hop": "not climbed, as it looked far lower than the highest"}, {"minimum_eV": -2.5, "height_A": 0.09, "nearest_neighbours_A": {"Ga": [2.41, 2.41, 2.41, 2.49, 2.5, 2.5], "S": [2.58]}}, {"hop": "climbed", "top_eV": 1.55, "images_height_A": [0.09, 0.06, -0.3, -0.51, -0.72, -1.2, -1.42, -1.56, -1.35], "images_eV": [-2.5, -1.13, 0.4, 0.8, 0.97, 1.55, 1.08, 0.77, 0.1], "images_cell_moment_muB": [1.0, 1.0, 1.0, 1.0, 1.0, 1.0, 1.0, 1.0, 1.0]}, {"minimum_eV": 0.1, "height_A": -1.35, "nearest_neighbours_A": {"S": [2.17, 2.41, 2.58], "Ga": [2.5, 2.56, 2.66, 2.72]}}, {"hop": "not climbed, as it looked far lower than the highest"}, {"minimum_eV": 0.83, "height_A": -2.6, "nearest_neighbours_A": {"S": [2.1, 2.57, 2.57], "Ga": [2.45, 2.45, 2.65]}}, {"hop": "climbed", "top_eV": 1.38, "images_height_A": [-2.6, -2.57, -2.59, -2.62, -2.58, -2.58, -2.57, -2.56, -2.61], "images_eV": [0.83, 0.97, 1.19, 1.16, 1.23, 1.38, 1.23, 1.14, 1.1], "images_cell_moment_muB": [1.0, 1.0, 1.0, 1.0, 1.0, 1.0, 1.0, 1.0, 1.0]}, {"minimum_eV": 1.1, "height_A": -2.61, "nearest_neighbours_A": {"S": [2.15, 2.5, 2.52], "Ga": [2.41, 2.42]}}, {"hop": "climbed", "top_eV": 3.58, "images_height_A": [-2.61, -2.58, -3.06, -3.64, -4.08], "images_eV": [1.1, 1.61, 2.52, 3.58, 3.03], "images_cell_moment_muB": [1.0, 1.0, 3.0, 3.0, 5.0]}, {"minimum_eV": 3.03, "height_A": -4.08, "nearest_neighbours_A": {"S": [2.66, 2.69, 2.69]}}], "crosses_this_far_from_the_axis_A": 0.7}, "structures": {"about": "Cartesian positions in Å, from r²SCAN+rVV10, of the guest and of 24 of the sheet's atoms about its way.", "cell": [[14.308, 0.0, 0.0], [-7.154, 12.391, 0.0], [0.0, 0.0, 19.0]], "empty": ["Ga -1.56 0.90 1.17", "Ga -1.74 1.00 -1.29", "S 0.00 0.00 -2.47", "S -1.74 2.99 2.26", "S -1.79 3.10 -2.29", "Ga 0.00 -1.80 1.17", "Ga 0.00 -2.01 -1.29", "S 1.72 -3.00 2.26", "S 1.79 -3.10 -2.29", "Ga 1.56 0.90 1.17", "Ga 1.74 1.00 -1.29", "S 3.46 0.01 2.26", "S 3.58 0.00 -2.29", "Ga 0.00 4.12 1.22", "Ga 0.00 4.14 -1.22", "S 1.74 2.99 2.26", "S 1.79 3.10 -2.29", "Ga 3.57 -2.06 1.22", "Ga 3.59 -2.07 -1.22", "Ga 3.56 4.09 1.24", "S -3.46 0.01 2.26", "S -3.58 0.00 -2.29", "S -1.72 -3.00 2.26", "S -1.79 -3.10 -2.29"], "landing_from_above": ["Re 0.00 0.00 2.65", "Ga -1.76 1.01 1.19", "Ga -1.80 1.04 -1.25", "S 0.00 0.00 -2.32", "S -1.78 3.09 2.30", "S -1.79 3.11 -2.31", "Ga 0.00 -2.03 1.19", "Ga 0.00 -2.07 -1.25", "S 1.79 -3.09 2.30", "S 1.80 -3.10 -2.31", "Ga 1.76 1.01 1.18", "Ga 1.80 1.04 -1.25", "S 3.57 0.00 2.30", "S 3.59 -0.01 -2.31", "Ga 0.00 4.13 1.22", "Ga 0.00 4.13 -1.22", "S 1.78 3.09 2.30", "S 1.79 3.11 -2.31", "Ga 3.57 -2.06 1.22", "Ga 3.57 -2.06 -1.22", "Ga 3.57 4.13 1.23", "S -3.57 0.00 2.30", "S -3.59 -0.01 -2.31", "S -1.79 -3.09 2.30", "S -1.80 -3.10 -2.31"], "landing_from_below": ["Re 0.03 2.12 -4.05", "Ga -1.49 1.08 1.26", "Ga -1.83 1.01 -1.20", "S -0.05 0.02 -2.42", "S -1.80 3.14 2.33", "S -1.75 3.11 -2.30", "Ga 0.20 -1.85 1.19", "Ga 0.01 -2.13 -1.28", "S 1.82 -3.13 2.29", "S 1.82 -3.12 -2.36", "Ga 1.22 0.68 1.29", "Ga 1.72 0.93 -1.11", "S 3.42 -0.01 2.26", "S 3.53 0.00 -2.25", "Ga 0.01 4.16 1.32", "Ga -0.02 4.19 -1.12", "S 1.72 2.97 2.27", "S 1.74 3.06 -2.20", "Ga 3.59 -2.07 1.24", "Ga 3.58 -2.09 -1.20", "Ga 3.51 4.07 1.28", "S -3.42 0.05 2.23", "S -3.60 0.00 -2.34", "S -1.65 -2.98 2.21", "S -1.81 -3.12 -2.36"], "deepest_minimum": ["Re 0.11 -0.06 -0.06", "Ga -1.61 0.93 1.31", "Ga -1.72 0.99 -1.40", "S 0.05 -0.03 -2.64", "S -1.77 3.06 2.30", "S -1.80 3.12 -2.32", "Ga -0.05 -1.97 1.40", "Ga -0.08 -2.12 -1.45", "S 1.76 -3.11 2.34", "S 1.79 -3.15 -2.32", "Ga 1.68 1.02 1.40", "Ga 1.80 1.13 -1.45", "S 3.58 0.03 2.34", "S 3.63 0.02 -2.33", "Ga 0.01 4.09 1.23", "Ga 0.01 4.11 -1.22", "S 1.80 3.12 2.38", "S 1.81 3.20 -2.41", "Ga 3.51 -2.03 1.24", "Ga 3.51 -2.03 -1.20", "Ga 3.58 4.11 1.24", "S -3.53 0.01 2.30", "S -3.60 -0.01 -2.32", "S -1.80 -3.12 2.38", "S -1.87 -3.17 -2.41"], "top_of_the_path": ["Re 0.48 1.84 -3.63", "Ga -1.49 1.08 1.24", "Ga -1.87 0.99 -1.20", "S -0.20 -0.14 -2.45", "S -1.79 3.13 2.34", "S -1.69 3.08 -2.32", "Ga 0.19 -1.89 1.19", "Ga 0.01 -2.23 -1.26", "S 1.83 -3.14 2.30", "S 1.84 -3.15 -2.37", "Ga 1.18 0.69 1.22", "Ga 1.68 0.92 -1.19", "S 3.38 0.00 2.21", "S 3.52 0.00 -2.29", "Ga 0.00 4.18 1.33", "Ga -0.05 4.24 -1.10", "S 1.73 2.98 2.22", "S 1.80 3.19 -2.10", "Ga 3.58 -2.06 1.23", "Ga 3.57 -2.09 -1.22", "Ga 3.54 4.10 1.31", "S -3.42 0.05 2.23", "S -3.65 0.00 -2.34", "S -1.66 -2.99 2.23", "S -1.82 -3.15 -2.36"]}, "notes_on_the_results": {"doubts": ["The top is a crossing of two electronic states, and not a smooth saddle. Other functionals would put that crossing elsewhere, so their single points there are probably too low."]}, "run_times": ["relaxation with r²SCAN+rVV10 in our DFT code (4 atoms): 8 s on 8 vCPUs (AMD EPYC).", "starting structures, relaxed by the learned potential PET-MAD-S 1.6 (63 atoms): 28 s on 4 vCPUs (AMD EPYC).", "r²SCAN+rVV10 relaxations in our DFT code, with searches for lower electronic states, 23 runs (63 to 64 atoms): 27 to 617 s each on 16 vCPUs (AMD EPYC, Intel Xeon).", "a search for resting places and paths, by the learned potential PET-MAD-S 1.6 (64 atoms): 1,612 s on 8 vCPUs (AMD EPYC).", "r²SCAN+rVV10 climbing elastic band in our DFT code, with a search for lower electronic states at its top, 3 runs (64 atoms): 728 to 1,842 s each on 16 vCPUs (AMD EPYC, Intel Xeon).", "single points in our DFT code, with searches for lower electronic states, by r²SCAN+rVV10, rev-vdW-DF2, RPBE, 6 runs (1 to 64 atoms): 47 to 1,487 s each on 16 vCPUs (AMD EPYC, Intel Xeon).", "HSE06+rVV10 single point in our DFT code, started from r²SCAN+rVV10's, with searches for lower electronic states, 4 runs (64 atoms): 18 to 39 s each on one H100.", "single points in our DFT code, with searches for lower electronic states, by r²SCAN+rVV10 (63 atoms): 33 s on 16 vCPUs (Intel Xeon).", "HSE06+rVV10 single point in our DFT code, started from r²SCAN+rVV10's, with searches for lower electronic states, 2 runs (1 to 63 atoms): 14 to 21 s each on one H200.", "r²SCAN+rVV10 relaxation of the solid metal in our DFT code (2 atoms): 32 s on 8 vCPUs (AMD EPYC)."]}